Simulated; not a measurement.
{"formula": "Sr3Rh2Zn3", "space_group": "Pnma", "property": "orbital make-up of the electronic states", "method": {"name": "r²SCAN, with Löwdin's projections of the states", "program": "our DFT code", "known_error": "In our tests on 61 crystals, our DFT code and VASP agreed within 0.05 eV on a centre and 1 point on a share nine times in ten, but another choice of orbitals often changes a share by 10 to 60% of itself, and typically moves a centre by 0.1 eV, or by 0.3 for an early metal's d and 0.7 for a metal's p."}, "notes": ["Our DFT code projects the states on free atoms' orbitals, made orthogonal by Löwdin's method, and our own script averages over energy, so counts and shares are approximate.", "A shell's centre is the mean energy of the middle 80% of its filled states, over all its element's atoms, and its marks are the means around their 10% and 90% points. Its count includes its share of the bonds, so a formally empty shell has one too.", "In our tests against measurement (in arXiv:1505.05245 and arXiv:2007.11150), r²SCAN put the d states of Zn and Cd 1.6 to 3.2 eV too high.", "Energies are from the Fermi level, and states are counted down to −12 eV, or −17 for Zn 3d. A shell may have gaps between its marks, so its centre is a mean and needn't be a level. Weight in a distant band can pull a mark far out, and the centre too.", "Densities of states are of both spins, and are converged to about 5%, except beside narrow peaks and in dips. Those at the Fermi level are averaged over about 0.1 eV, so beside a steep edge they take in its tail.", "The rest of the states lies in shells that aren't named, such as most elements' outer s, or in no orbital, as between the atoms. Most metals' empty p shells aren't projected on, so their neighbours' counts and shares take in part of that weight.", "The empty d shell of Sr is projected on for the shares, and not for the counts.", "The d shell of Sr is wide enough to take in part of the neighbours' states, so its weight at the Fermi level can be too high."], "structure": {"cell": {"a": 8.212, "b": 15.431, "c": 6.031}, "sites": [["Sr", "4c", 0.1892, 0.25, 0.1174], ["Sr", "8d", 0.0437, 0.1041, 0.6192], ["Rh", "8d", 0.1191, 0.5998, 0.8873], ["Zn", "4c", 0.3447, 0.25, 0.5694], ["Zn", "8d", 0.1689, 0.0384, 0.116]], "relaxed_in": "r²SCAN", "starting_structure": "a calculated one from the Alexandria database"}, "values": {"filled_shells": {"Rh 4d": {"electrons_per_atom": 9.0, "centre_eV": -1.82, "lower_mark_eV": -3.0, "upper_mark_eV": -1.0}, "Zn 3d": {"electrons_per_atom": 10.0, "centre_eV": -7.15, "lower_mark_eV": -7.3, "upper_mark_eV": -7.0}}, "states_at_the_fermi_level_per_eV_per_atom": 0.51, "mean_states_per_eV_per_atom_in_ranges_from_the_fermi_level": {"−1.5 to 0 eV": 0.72, "−0.3 to 0 eV": 0.48, "0 to 0.3 eV": 0.5, "0 to 1.5 eV": 0.57}, "shares_at_the_fermi_level_percent": {"Sr 4d": 42, "Rh 4d": 21, "Zn 3d": 1, "the rest": 37}, "states_at_the_fermi_level_per_eV_per_atom_of_its_element": {"Sr 4d": 0.57, "Rh 4d": 0.43, "Zn 3d": 0.01}}, "ground_state": {"method": "r²SCAN", "program": "our DFT code", "energy_above_hull_meV_per_atom": 22, "magnetic_order": "none"}, "notes_on_the_results": {"notes": ["Within 1.5 eV of the Fermi level the density of states, per eV and atom and averaged over about 0.1 eV, is highest (1.68) at the lower end of that range. Within 1.5 eV of the Fermi level it is lowest (0.42) at −0.65 eV."]}, "run_times": {"this_property": ["Our DFT code, r²SCAN single point with density of states, 2 runs (32 atoms, 90 k-points, 440-point k-mesh for the density of states): 5.3 to 9.2 min each on 16 vCPUs (Intel Xeon).", "Of these, the runs added for the analysis of the shells (methods run: r²SCAN) used 85 vCPU-minutes.", "Of these, the runs added for the analysis of the Fermi level (methods run: r²SCAN) used 2.5 vCPU-hours.", "A calculation may also rest on runs that weren't added for it."]}}